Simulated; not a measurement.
{"formula": "Sc5MgPd6", "space_group": "Immm", "property": "Bader charges", "method": {"name": "r²SCAN, with Bader's analysis of the density", "program": "our DFT code", "known_error": "In our tests on over 100 crystals, our DFT code's and VASP's mean charges of an element differed by 0.01 e in the median, and by about 0.3 e at most, in perchlorates, where our DFT code's match a calculation with all the electrons."}, "notes": ["Sites are numbered by element in the order of the structure's list, and are given only where an element's atoms differ by 0.05 e or more.", "A Bader charge is not an oxidation state: in a salt it's usually smaller, and in an alloy it also counts how the atoms share the space.", "Our own script averages the atoms' charges, and gives any maximum of the density on a bond between two like atoms of a non-metal or metalloid to those atoms.", "Electrons between the atoms, as in an electride, count as an atom's unless the density has a maximum there."], "values": {"mean_charges_e": {"Sc": 1.6, "Mg": 1.56, "Pd": -1.6}, "charges_of_unlike_sites_e": {"Pd1": -1.64, "Pd2": -1.57}, "mean_basin_volumes_Å3": {"Sc": 10.7, "Mg": 6.1, "Pd": 25.2}}, "structure": {"cell": {"a": 4.645, "b": 6.525, "c": 13.913}, "sites": [["Sc", "2a", 0, 0, 0], ["Sc", "4i", 0, 0, 0.3382], ["Sc", "4j", 0.5, 0, 0.1675], ["Mg", "2d", 0.5, 0, 0.5], ["Pd", "4h", 0, 0.2588, 0.5], ["Pd", "8l", 0, 0.2463, 0.1695]], "relaxed_in": "r²SCAN", "starting_structure": "a calculated one from the Alexandria database"}, "ground_state": {"method": "r²SCAN", "program": "our DFT code", "energy_above_hull_meV_per_atom": 0, "magnetic_order": "none"}, "run_times": {"this_property": ["Our DFT code, r²SCAN single point with Bader charges (12 atoms, 432 k-points): 13 s on 16 vCPUs (AMD EPYC)."]}}